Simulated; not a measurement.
{"material": "amorphous SiO₂/largely crystalline HfO₂ with an oxide layer of 75% Zr and 25% Sc", "family": "dipole layers between amorphous silica and largely crystalline hafnia", "design": {"dopant": "Zr", "codopant": "Sc", "share": 25}, "added_cations_1e14_per_cm2": {"Sc": 1.81, "Zr": 5.44}, "method": "Learned potentials made this structure. NEP89 quenched the two films, and PET-MAD relaxed them, and then, with every mass set to 25 u, melted the middle of the stack at 5000 K, held it at 3200 K for 4.5 ps, cooled it to 1400 K in 9 ps and then to 100 K, and relaxed it. r²SCAN at 500 eV (PAW, Γ point, dipole correction) then relaxed it for up to 12 steps, towards 0.12 eV/Å. Atoms tagged 0 stayed where the potentials put them, and those tagged 2 moved as one body. The undoped stacks' and crystalline oxides' values were calculated beforehand in the DFT code, with the same PAW files. A threshold shift is the vacuum step of a blank, which is the same stack with a layer of HfO₂, less this stack's.", "check_against_measurements": "This method missed its check: for six elements, differences between mean shifts were 0.32 V off, where 0.25 was allowed and predicting no change gives 0.44. That supports a large change's direction, and not its size. The other quantities are unchecked. Measured with Sc alone, in other stacks: −0.05 V for a whole film of its oxide, with fixed charge taken out (Adachi et al., ECS Transactions 11(4), 157, 2007). No measured shift was compared for Zr.", "limits": "There is no silicon channel, gate metal or fixed charge, and the layer was put at the interface by hand. The potentials have no explicit long-range electrostatics. PET-MAD's energies favour large dipoles more than r²SCAN's do, so it probably exaggerates differences between layers. The slab's free faces can set its gap. The melt's height is fixed by an assumed volume for each oxide, which the added thickness mostly repeats.", "note": "This is one small glass. Its step scatters from glass to glass by 0.6 to 1.2 V, depending on the layer, so only the mean of many is a prediction. A state's shares are as the DFT code divides it among the atoms, and another division would give other shares.", "zero_of_the_shifts": "The blank only adds HfO₂ to HfO₂, which should shift nothing, yet its vacuum step lies 0.26 ± 0.05 V from that of the stack with no layer, for an unknown cause. So the zero of these shifts is unsure by about that much, and those from the blank were mostly more negative than the measured ones. This layer's mean shift is negative from the blank and positive from the stack with no layer, so the calculation doesn't show which way it moves a threshold.", "threshold_shift_of_all_cells_V": {"mean": -0.095, "standard_error": 0.066, "cells": 127, "mean_from_the_stack_with_no_layer": 0.167}, "r2SCAN": {"vacuum_step_hafnia_less_silica_eV": -0.094, "slab_gap_eV": 3.871, "highest_filled_state_shares": {"O": 0.96, "Si": 0.0, "Hf": 0.04, "Zr": 0.0, "Sc": 0.0}, "lowest_empty_state_shares": {"O": 0.35, "Si": 0.05, "Hf": 0.05, "Zr": 0.55, "Sc": 0.01}, "threshold_shift_V": -1.321, "largest_force_left_eV_per_angstrom": 0.11, "dopants": {"Sc": {"effective_coordination_number": 4.67, "oxygen_bond_angstrom": 2.036, "share_of_its_oxygens_on_Si": 0.1, "share_of_its_oxygens_on_Hf": 0.9}, "Zr": {"effective_coordination_number": 5.09, "oxygen_bond_angstrom": 2.078, "share_of_its_oxygens_on_Si": 0.38, "share_of_its_oxygens_on_Hf": 0.54}}, "Si_O_Si_bridges": 41, "oxygens_on_one_Si": 13, "O_O_bonds": 0}, "structure_from_the_learned_potentials": {"cell_angstrom": [10.5, 10.5, 29.0], "elements": "O O O O O Si Si O Si Si Si O Si Si O O O Si O Si Si O O Si Si Si O O O O O Si O O O O O O O O Si O O O Si O O O O O O O O Si O O O Si Si O Si Si Si O Si O Si O O O O O Hf O O O Hf O Hf O O O O O O O Hf O O O Hf Hf O O O O Hf O O O O O O Hf Hf O Hf O Hf O O Hf O O Hf Hf O O Hf O Hf O Hf O Hf O Hf O O Hf O Hf O O Hf O O O O O O O Hf Hf Zr Sc O Zr O O O O O Zr O O Zr O Zr O O O O O Zr Sc O", "tags": "10101100000011110010110100110001001100111010000101011100101101001011011021122222121211221221222121211111111222211122211221121112221212122121121111111111111111111111111", "positions_angstrom": [[0.594, 6.466, 11.041], [6.463, 9.793, 5.256], [9.237, 5.743, 12.671], [7.145, 3.904, 5.637], [2.355, 1.463, 12.866], [9.365, 0.882, 9.031], [5.062, 9.721, 6.094], [4.737, 3.018, 6.18], [2.286, 0.317, 6.174], [1.471, 7.931, 7.442], [6.609, 5.971, 8.529], [3.157, 4.156, 7.91], [1.322, 1.917, 14.057], [9.521, 6.143, 11.134], [1.497, 8.189, 9.223], [4.096, 9.825, 12.76], [5.326, 6.929, 8.155], [5.747, 4.28, 6.372], [4.904, 1.663, 13.648], [3.699, 2.698, 7.37], [1.964, 6.952, 10.397], [4.345, 1.363, 11.136], [3.79, 0.089, 5.538], [3.896, 0.923, 12.648], [8.681, 3.822, 6.205], [6.807, 9.943, 8.523], [10.232, 10.235, 9.797], [2.402, 0.284, 9.742], [4.597, 8.189, 5.984], [6.177, 4.528, 7.922], [0.676, 4.201, 8.549], [3.445, 1.602, 9.849], [8.748, 3.639, 7.824], [8.982, 10.395, 5.317], [10.497, 0.859, 14.012], [6.668, 6.218, 10.114], [1.889, 9.407, 6.885], [8.011, 6.479, 7.808], [9.712, 2.286, 9.764], [7.735, 0.69, 9.048], [2.168, 4.215, 9.15], [4.516, 2.015, 8.588], [3.073, 7.567, 11.32], [9.978, 0.842, 7.533], [9.97, 1.032, 5.917], [5.452, 10.163, 7.633], [8.366, 7.775, 5.494], [2.452, 2.899, 10.05], [2.732, 6.909, 7.19], [1.221, 7.164, 13.688], [0.962, 0.732, 5.309], [3.454, 4.262, 14.893], [6.752, 7.639, 12.338], [1.206, 9.821, 10.306], [9.45, 2.54, 5.558], [2.49, 1.681, 7.047], [4.337, 6.657, 14.006], [7.912, 9.303, 5.835], [7.134, 7.667, 10.775], [6.643, 8.934, 9.828], [9.066, 6.73, 6.549], [4.671, 5.422, 14.977], [4.341, 6.862, 6.845], [4.889, 5.607, 5.94], [2.731, 4.753, 16.307], [9.337, 5.275, 5.867], [9.708, 3.768, 9.109], [2.304, 9.301, 14.686], [0.046, 7.358, 6.879], [2.581, 5.632, 9.756], [9.205, 4.869, 10.163], [7.828, 9.237, 7.469], [9.695, 9.454, 22.204], [9.573, 5.92, 20.1], [0.797, 3.478, 13.918], [0.308, 0.704, 21.925], [7.026, 7.703, 23.295], [5.875, 2.453, 23.734], [4.436, 2.452, 22.215], [3.067, 9.445, 23.677], [6.542, 7.796, 15.516], [0.623, 5.954, 23.74], [1.686, 2.608, 19.723], [5.876, 5.957, 23.734], [3.865, 0.85, 17.97], [9.116, 8.23, 14.088], [7.027, 4.204, 23.3], [3.066, 5.948, 23.688], [1.509, 9.442, 19.866], [0.308, 4.202, 21.928], [9.692, 2.454, 22.207], [3.066, 7.958, 19.423], [3.03, 0.702, 21.729], [5.555, 4.202, 21.918], [3.067, 2.444, 23.693], [4.278, 6.1, 20.051], [9.694, 5.954, 22.203], [2.264, 3.831, 17.555], [0.623, 2.451, 23.744], [8.942, 5.428, 15.182], [4.754, 10.174, 15.905], [1.397, 0.75, 17.955], [7.02, 5.883, 19.948], [2.763, 0.716, 19.655], [5.641, 6.028, 18.469], [4.762, 4.155, 18.511], [2.746, 10.423, 16.425], [5.557, 7.7, 21.909], [4.438, 5.95, 22.214], [3.033, 7.69, 21.729], [8.314, 2.457, 23.672], [8.434, 7.499, 19.613], [4.652, 7.858, 18.076], [1.33, 5.586, 16.032], [1.775, 7.699, 23.314], [1.774, 4.199, 23.32], [8.283, 4.204, 21.715], [7.442, 10.35, 15.924], [3.058, 4.212, 19.558], [8.283, 0.708, 21.715], [7.024, 0.704, 23.298], [9.912, 4.3, 18.291], [0.266, 9.473, 18.234], [8.314, 9.454, 23.665], [8.241, 4.261, 19.545], [9.509, 2.398, 19.986], [9.193, 0.837, 15.744], [3.031, 4.191, 21.736], [0.624, 9.451, 23.741], [4.44, 9.45, 22.206], [7.048, 2.555, 19.506], [1.776, 0.7, 23.316], [4.159, 2.336, 20.131], [0.311, 7.704, 21.92], [0.224, 2.446, 18.308], [5.875, 9.454, 23.728], [8.315, 5.957, 23.667], [9.199, 9.428, 19.957], [8.285, 7.701, 21.713], [4.088, 9.558, 20.128], [6.028, 2.586, 16.515], [5.553, 0.704, 21.913], [6.038, 1.187, 15.156], [6.101, 9.04, 17.065], [7.573, 6.987, 14.111], [0.437, 5.936, 17.991], [2.051, 1.569, 15.465], [0.363, 9.135, 13.999], [1.971, 6.057, 19.166], [6.246, 5.036, 14.836], [8.77, 7.509, 10.681], [1.149, 9.381, 11.837], [10.498, 9.733, 16.042], [8.049, 0.761, 19.574], [2.15, 8.752, 17.578], [7.141, 7.651, 18.141], [7.764, 3.852, 15.922], [9.393, 0.67, 17.983], [0.216, 5.404, 14.171], [7.296, 4.72, 17.689], [7.806, 2.106, 14.677], [6.553, 0.048, 18.516], [9.52, 2.68, 16.464], [9.917, 7.632, 18.124], [3.218, 8.113, 13.244], [5.364, 2.173, 18.435], [4.126, 5.73, 16.557]]}, "structure_after_r2SCAN": {"cell_angstrom": [10.5, 10.5, 29.0], "elements": "O O O O O Si Si O Si Si Si O Si Si O O O Si O Si Si O O Si Si Si O O O O O Si O O O O O O O O Si O O O Si O O O O O O O O Si O O O Si Si O Si Si Si O Si O Si O O O O O Hf O O O Hf O Hf O O O O O O O Hf O O O Hf Hf O O O O Hf O O O O O O Hf Hf O Hf O Hf O O Hf O O Hf Hf O O Hf O Hf O Hf O Hf O Hf O O Hf O Hf O O Hf O O O O O O O Hf Hf Zr Sc O Zr O O O O O Zr O O Zr O Zr O O O O O Zr Sc O", "tags": "10101100000011110010110100110001001100111010000101011100101101001011011021122222121211221221222121211111111222211122211221121112221212122121121111111111111111111111111", "positions_angstrom": [[0.636, 6.544, 11.042], [6.463, 9.793, 5.256], [9.263, 5.93, 12.641], [7.145, 3.904, 5.637], [2.485, 1.719, 12.755], [9.371, 0.895, 9.036], [5.062, 9.721, 6.094], [4.737, 3.018, 6.18], [2.286, 0.317, 6.174], [1.471, 7.931, 7.442], [6.609, 5.971, 8.529], [3.157, 4.156, 7.91], [1.457, 2.24, 13.922], [9.554, 6.223, 11.092], [1.506, 8.209, 9.19], [4.217, 10.061, 12.729], [5.326, 6.929, 8.155], [5.747, 4.28, 6.372], [5.03, 1.964, 13.544], [3.699, 2.698, 7.37], [2.009, 7.004, 10.377], [4.453, 1.482, 11.067], [3.79, 0.089, 5.538], [4.024, 1.156, 12.604], [8.681, 3.822, 6.205], [6.807, 9.943, 8.523], [10.275, 10.265, 9.783], [2.466, 0.314, 9.694], [4.597, 8.189, 5.984], [6.177, 4.528, 7.922], [0.676, 4.201, 8.549], [3.472, 1.645, 9.844], [8.748, 3.639, 7.824], [8.982, 10.395, 5.317], [10.629, 1.198, 13.885], [6.683, 6.236, 10.11], [1.889, 9.407, 6.885], [8.011, 6.479, 7.808], [9.705, 2.303, 9.768], [7.747, 0.686, 9.044], [2.17, 4.235, 9.151], [4.516, 2.015, 8.588], [3.113, 7.697, 11.242], [9.978, 0.842, 7.533], [9.97, 1.032, 5.917], [5.452, 10.163, 7.633], [8.366, 7.775, 5.494], [2.45, 2.916, 10.04], [2.732, 6.909, 7.19], [1.313, 7.457, 13.637], [0.962, 0.732, 5.309], [3.637, 4.573, 14.81], [6.843, 7.771, 12.282], [1.26, 9.901, 10.286], [9.45, 2.54, 5.558], [2.49, 1.681, 7.047], [4.444, 6.964, 13.88], [7.912, 9.303, 5.835], [7.172, 7.698, 10.725], [6.621, 8.942, 9.797], [9.066, 6.73, 6.549], [4.819, 5.765, 14.876], [4.341, 6.862, 6.845], [4.889, 5.607, 5.94], [2.897, 5.106, 16.2], [9.337, 5.275, 5.867], [9.708, 3.784, 9.115], [2.428, 9.596, 14.621], [0.046, 7.358, 6.879], [2.586, 5.649, 9.766], [9.25, 4.908, 10.165], [7.828, 9.237, 7.469], [9.927, 9.919, 22.067], [9.812, 6.38, 19.944], [0.958, 3.803, 13.752], [0.54, 1.17, 21.787], [7.259, 8.169, 23.158], [6.107, 2.919, 23.597], [4.668, 2.917, 22.077], [3.299, 9.911, 23.539], [6.68, 8.171, 15.43], [0.855, 6.42, 23.603], [1.892, 3.04, 19.622], [6.108, 6.423, 23.597], [4.06, 1.293, 17.834], [9.238, 8.556, 13.972], [7.259, 4.67, 23.163], [3.298, 6.414, 23.551], [1.721, 9.89, 19.75], [0.541, 4.668, 21.79], [9.924, 2.92, 22.07], [3.283, 8.4, 19.298], [3.262, 1.168, 21.592], [5.788, 4.667, 21.781], [3.299, 2.91, 23.556], [4.502, 6.548, 19.922], [9.926, 6.42, 22.066], [2.456, 4.187, 17.457], [0.856, 2.917, 23.607], [9.107, 5.823, 15.136], [4.933, 10.575, 15.794], [1.594, 1.177, 17.827], [7.253, 6.33, 19.82], [2.973, 1.155, 19.529], [5.862, 6.463, 18.361], [4.97, 4.599, 18.379], [2.94, 10.81, 16.312], [5.789, 8.166, 21.772], [4.67, 6.416, 22.076], [3.265, 8.155, 21.591], [8.546, 2.923, 23.535], [8.652, 7.952, 19.484], [4.851, 8.27, 17.935], [1.486, 5.907, 15.92], [2.007, 8.165, 23.176], [2.006, 4.664, 23.183], [8.515, 4.669, 21.578], [7.622, 10.746, 15.8], [3.278, 4.648, 19.438], [8.515, 1.174, 21.578], [7.256, 1.17, 23.16], [10.123, 4.732, 18.147], [0.449, 9.925, 18.143], [8.546, 9.92, 23.528], [8.467, 4.703, 19.416], [9.731, 2.85, 19.853], [9.358, 1.255, 15.636], [3.263, 4.657, 21.599], [0.856, 9.917, 23.604], [4.672, 9.916, 22.069], [7.273, 3.006, 19.358], [2.008, 1.165, 23.178], [4.378, 2.782, 19.991], [0.543, 8.17, 21.782], [0.464, 2.904, 18.185], [6.108, 9.919, 23.59], [8.547, 6.423, 23.53], [9.427, 9.89, 19.819], [8.517, 8.167, 21.575], [4.31, 10.007, 19.979], [6.207, 2.983, 16.383], [5.786, 1.169, 21.775], [6.222, 1.575, 15.037], [6.292, 9.46, 16.955], [7.715, 7.287, 14.073], [0.627, 6.389, 17.899], [2.182, 1.925, 15.334], [0.474, 9.469, 13.984], [2.202, 6.481, 19.017], [6.4, 5.406, 14.745], [8.8, 7.547, 10.537], [1.26, 9.559, 11.832], [10.627, 10.119, 15.95], [8.268, 1.22, 19.446], [2.348, 9.182, 17.47], [7.35, 8.106, 18.028], [7.94, 4.229, 15.832], [9.59, 1.129, 17.843], [0.349, 5.717, 14.089], [7.497, 5.144, 17.573], [7.973, 2.498, 14.551], [6.769, 0.507, 18.386], [9.701, 3.11, 16.315], [10.118, 8.088, 17.994], [3.277, 8.377, 13.154], [5.572, 2.602, 18.314], [4.252, 6.127, 16.428]]}, "run_times": ["melt and quench of 2 cells with the learned potential PET-MAD, 64 runs (167 atoms): 2,352 to 5,204 s each on 4 vCPUs (AMD EPYC, Intel Xeon).", "r²SCAN relaxation, 128 runs (167 atoms): 99 to 1,208 s each on 16 vCPUs (AMD EPYC, Intel Xeon).", "HSE06 single point, 4 runs (167 atoms): 460 to 646 s each on 16 vCPUs (AMD EPYC)."]}